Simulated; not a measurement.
{"formula": "C19H31ClN2O", "space_group": "P1", "property": "Bader charges", "method": {"name": "r²SCAN+rVV10, with Bader's analysis of the density", "program": "our DFT code", "known_error": "In our tests on over 100 crystals, our DFT code's and VASP's mean charges of an element differed by 0.01 e in the median, and by about 0.3 e at most, in perchlorates, where our DFT code's match a calculation with all the electrons."}, "notes": ["Sites are numbered by element in the order of the structure's list, and are given only where an element's atoms differ by 0.05 e or more.", "A Bader charge is not an oxidation state: in a salt it's usually smaller, and in an alloy it also counts how the atoms share the space.", "Our own script averages the atoms' charges, and gives any maximum of the density on a bond between two like atoms of a non-metal or metalloid to those atoms.", "The remaining notes are on the crystal's structure and ground state.", "In a crystal of molecules, the gap in r²SCAN+rVV10 was typically 35 to 45% narrower than by G₀W₀ in our tests."], "structure": {"cell": {"a": 7.173, "b": 7.176, "c": 9.733, "alpha": 102.44, "beta": 95.29, "gamma": 110.61}, "sites": [["C", "1a", 0, 0, 0], ["C", "1a", 0.0054, 0.4328, 0.2394], ["C", "1a", 0.0811, 0.3316, 0.4657], ["C", "1a", 0.1756, 0.5405, 0.168], ["C", "1a", 0.2785, 0.5222, 0.5251], ["C", "1a", 0.2817, 0.7298, 0.5094], ["C", "1a", 0.3793, 0.6631, 0.2704], ["C", "1a", 0.5161, 0.3695, 0.9314], ["C", "1a", 0.6132, 0.8955, 0.8476], ["C", "1a", 0.65, 0.9535, 0.9963], ["C", "1a", 0.7137, 0.3624, 0.7295], ["C", "1a", 0.7245, 0.415, 0.8906], ["C", "1a", 0.7701, 0.8908, 0.7749], ["C", "1a", 0.843, 0.0057, 0.0738], ["C", "1a", 0.871, 0.059, 0.2353], ["C", "1a", 0.8957, 0.347, 0.5231], ["C", "1a", 0.9096, 0.893, 0.2939], ["C", "1a", 0.919, 0.3932, 0.6856], ["C", "1a", 0.9636, 0.9439, 0.851], ["H", "1a", 0.0253, 0.5522, 0.7353], ["H", "1a", 0.0621, 0.8991, 0.2855], ["H", "1a", 0.0849, 0.9393, 0.7934], ["H", "1a", 0.1126, 0.2051, 0.4942], ["H", "1a", 0.1513, 0.0401, 0.0587], ["H", "1a", 0.1282, 0.6451, 0.1202], ["H", "1a", 0.1752, 0.2539, 0.2765], ["H", "1a", 0.1948, 0.4289, 0.08], ["H", "1a", 0.3069, 0.5391, 0.6401], ["H", "1a", 0.3672, 0.9373, 0.3927], ["H", "1a", 0.401, 0.4868, 0.4819], ["H", "1a", 0.448, 0.5586, 0.2967], ["H", "1a", 0.4165, 0.2083, 0.8816], ["H", "1a", 0.4815, 0.7616, 0.216], ["H", "1a", 0.4448, 0.4666, 0.8949], ["H", "1a", 0.4635, 0.8611, 0.7893], ["H", "1a", 0.5238, 0.3956, 0.047], ["H", "1a", 0.5296, 0.9652, 0.0533], ["H", "1a", 0.6093, 0.2015, 0.682], ["H", "1a", 0.6475, 0.4571, 0.6838], ["H", "1a", 0.7344, 0.0784, 0.2647], ["H", "1a", 0.7428, 0.8479, 0.6586], ["H", "1a", 0.7986, 0.3253, 0.9347], ["H", "1a", 0.7665, 0.2011, 0.4769], ["H", "1a", 0.8207, 0.5783, 0.9375], ["H", "1a", 0.8015, 0.7427, 0.2293], ["H", "1a", 0.8532, 0.4641, 0.4885], ["H", "1a", 0.8625, 0.3577, 0.1639], ["H", "1a", 0.8907, 0.9059, 0.4052], ["H", "1a", 0.9813, 0.2912, 0.7252], ["H", "1a", 0.9839, 0.5432, 0.3259], ["O", "1a", 0.2232, 0.8377, 0.5975], ["N", "1a", 0.0415, 0.2704, 0.3019], ["N", "1a", 0.3625, 0.7959, 0.4002], ["Cl", "1a", 0.4375, 0.1927, 0.2785]], "relaxed_in": "r²SCAN+rVV10", "starting_structure": "a measured one from the Crystallography Open Database"}, "values": {"mean_charges_e": {"C": 0.12, "H": 0.06, "O": -1.25, "N": -1.16, "Cl": -0.77}, "charges_of_unlike_sites_e": {"C1": -0.08, "C2": 0.25, "C3": 0.26, "C4": 0.01, "C5": -0.04, "C6": 1.51, "C7": 0.36, "C8": -0.02, "C9": -0.04, "C10": -0.05, "C11": 0.03, "C12": 0.03, "C13": -0.04, "C14": -0.05, "C15": 0.25, "C16": 0.02, "C17": -0.04, "C18": 0.02, "C19": -0.04, "H1": 0.01, "H2": 0.04, "H3": 0.1, "H4": 0.06, "H5": 0.08, "H6": 0.03, "H7": 0.47, "H8": 0.04, "H9": 0.06, "H10": 0.46, "H11": 0.06, "H12": 0.06, "H13": 0.01, "H14": 0.04, "H15": -0.01, "H16": 0.08, "H17": 0.01, "H18": 0.07, "H19": 0.0, "H20": -0.01, "H21": 0.09, "H22": 0.04, "H23": -0.01, "H24": 0.02, "H25": -0.01, "H26": 0.04, "H27": 0.01, "H28": 0.08, "H29": 0.03, "H30": 0.0, "H31": 0.05, "N1": -1.02, "N2": -1.3}, "mean_basin_volumes_Å3": {"C": 8.8, "H": 6.2, "O": 19.6, "N": 11.1, "Cl": 32.5}}, "ground_state": {"method": "r²SCAN+rVV10", "program": "our DFT code", "energy_above_hull_meV_per_atom": 109, "magnetic_order": "none"}, "notes_on_the_results": {"notes": ["The basins leave out 3% of the cell, where the density is under 0.001 electrons per bohr³."]}, "run_times": {"this_property": ["Our DFT code, r²SCAN+rVV10 single point with Bader charges (54 atoms, 100 k-points): 43 s on 16 vCPUs (AMD EPYC)."]}}